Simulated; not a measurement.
{"formula": "SrWO4", "space_group": "I4_1/a", "property": "core-level shift in X-ray photoemission", "of": {"line": "O 1s", "reference": "IrO₂, in space group 136"}, "method": {"name": "r²SCAN without spin–orbit coupling, with a core electron taken out of one atom in a supercell of 96 atoms, and the valence electrons relaxed (ΔSCF). Our own script subtracts the reference crystal's result", "program": "VASP 6.6.1, with our DFT code and pydefect 0.10.1 for a charged supercell's images", "known_error": "In our tests on 16 lines of oxides with a gap, 11 shifts were 0.4 to 1.5 eV above the measured ones, by 1.1 on average, and the others, which were Ti's and those of the narrow-gap Bi₂O₂Se, were up to 0.8 below them."}, "notes": ["The hole leaves the supercell charged. The screening part includes a correction of +0.55 eV for its periodic images, with the electrons' permittivity of 3.3 to 3.4 that our DFT code gives in r²SCAN.", "Counted from the valence band's top, as the known error's measurements of such crystals are too, a shift tells as much of that top as of the atom's charge. Counted from the Fermi level, as most spectra are, the line would lie higher by up to that top's real distance from the conduction band. The top is r²SCAN's, whose error differs between kinds of state, so a small shift between two crystals with unlike tops may be the functional's.", "A positive shift is a higher binding energy than the reference's. The initial-state part is from the level's depth in the ground state, and the screening part is positive where the hole is screened less well than in the reference. Satellites, vibrations and surfaces are left out.", "The level's depth is from the crystal's own cell, and the screening part from two runs of the supercell with the same settings, with the hole and without. There the hole's atom is a species of its own, and the others may have softer PAW files.", "The reference was calculated at its measured structure.", "The remaining notes are on the crystal's structure and ground state.", "In a wide-gap oxide of Ti, V, Nb, Ta, Mo or W, the gap in r²SCAN is typically 0 to 15% below the measured edge of absorption, by our tests."], "structure": {"origin_choice": 2, "cell": {"a": 5.431, "c": 11.93}, "sites": [["Sr", "4a", 0, 0.25, 0.125], ["W", "4b", 0, 0.25, 0.625], ["O", "16f", 0.1411, 0.015, 0.7076]], "relaxed_in": "r²SCAN", "starting_structure": "a calculated one from the Materials Project"}, "values": {"binding_energy_from_the_valence_band_top_eV": 528.05, "binding_energy_shift_eV": -1.95, "initial_state_part_eV": -3.63, "screening_part_eV": 1.69, "counted_from": "the valence band's top", "reference_counted_from": "the Fermi level"}, "ground_state": {"method": "r²SCAN", "program": "our DFT code", "energy_above_hull_meV_per_atom": 0, "magnetic_order": "none"}, "run_times": {"this_property": ["Our DFT code, r²SCAN DFPT permittivity and Born charges with their ground state (12 atoms, 75 k-points, 75-point k-mesh for the density and further k-points of its own for the field's response): 7 s on 16 vCPUs (AMD EPYC).", "pydefect, image-charge correction: 2 s on 4 vCPUs (AMD EPYC).", "Its runs, timed or not, include those on its reference."]}}